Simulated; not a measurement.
{"formula": "Rb2Te", "space_group": "Fm-3m", "property": "phonon spectrum", "method": {"name": "harmonic phonons by finite displacements in r²SCAN+rVV10", "program": "The DFT code for the forces and phonopy 4.13 for the interpolation, with our own scripts for the force constants and sums", "known_error": "In our tests of r²SCAN on insulators without moments, the highest optical frequency at Γ, without any longitudinal shift, was typically 1.3% from the measured one (91 crystals) and the entropy at 298 K 1.2% (62), with nine in ten within about 6 and 4%, but one soft polar mode was 30% too low."}, "notes": ["The force constants are from frozen waves at 8 distinct wavevectors, on a superlattice that is at least 23 Å across.", "The LO–TO splitting is from Born charges and ε∞ found by perturbation theory with r²SCAN.", "The optical frequencies at Γ are without the shift of the longitudinal modes.", "The sums over the modes are given whether or not the crystal survives to each temperature, and leave out anharmonicity and thermal expansion.", "An instability between the calculated wavevectors could be missed, as could a weak one to a uniform strain.", "The Debye temperature is that of a Debye spectrum with the same mean frequency, and can lie far from the usual one, which rests on the sound waves.", "The dispersion's lines are in the reciprocal axes of the conventional cell, and run from Γ up to the wave that doubles the primitive cell. A point with * is interpolated, which is least sure for the lowest branches, and can make a real mode imaginary. At ζ = 0 the longitudinal modes have their shift for that direction.", "The values leave out spin–orbit coupling.", "The remaining notes are on the crystal's structure and ground state.", "A real form can lie above another if it is made at high pressure or temperature. DFT can also misrank two forms, as r²SCAN puts rutile above anatase, and hcp Co above bcc.", "The gap in r²SCAN+rVV10 is typically 20 to 30% too narrow, by our tests.", "With spin–orbit coupling a gap in r²SCAN+rVV10 is usually too narrow, so it needn't be nearer the real one than the gap without."], "caution": "The crystal's structure or ground state is in some doubt; see the notes after the results.", "values": {"has_imaginary_modes": false, "highest_frequency_cm-1": 113, "optical_frequencies_at_gamma_cm-1": [74, 74, 74, 88, 88, 88], "highest_longitudinal_frequency_at_gamma_cm-1": 113, "frequencies_at_zone_boundary_cm-1": {"L": [30, 30, 68, 68, 71, 78, 82, 88, 88], "X": [47, 47, 51, 55, 55, 81, 91, 92, 92]}, "dispersion_cm-1": {"(ζ, 0, 0)": {"ζ = 0": [0, 0, 0, 74, 74, 74, 88, 88, 113], "ζ = 1/4*": [12, 12, 25, 71, 72, 72, 88, 88, 111], "ζ = 1/2": [25, 25, 48, 64, 69, 69, 89, 89, 107], "ζ = 3/4*": [38, 38, 55, 62, 62, 68, 91, 91, 99], "ζ = 1": [47, 47, 51, 55, 55, 81, 91, 92, 92]}, "(ζ, ζ, 0)": {"ζ = 0": [0, 0, 0, 74, 74, 74, 88, 88, 113], "ζ = 1/4*": [18, 18, 34, 69, 71, 75, 88, 88, 108], "ζ = 1/2": [33, 39, 60, 62, 65, 77, 85, 89, 96], "ζ = 3/4*": [43, 51, 56, 58, 60, 81, 83, 91, 92], "ζ = 1": [47, 47, 51, 55, 55, 81, 91, 92, 92]}, "(ζ, ζ, ζ)": {"ζ = 0": [0, 0, 0, 74, 74, 74, 88, 88, 113], "ζ = 1/8*": [11, 11, 21, 73, 73, 73, 88, 88, 111], "ζ = 1/4": [20, 20, 42, 71, 71, 72, 88, 88, 105], "ζ = 3/8*": [27, 27, 62, 69, 69, 71, 88, 88, 94], "ζ = 1/2": [30, 30, 68, 68, 71, 78, 82, 88, 88]}}, "density_of_states": {"bin_width_cm-1": 10, "percent_of_modes": [0, 1, 4, 9, 8, 12, 19, 12, 18, 13, 3, 0]}, "mean_frequency_cm-1": 67, "mean_frequency_by_element_cm-1": {"Rb": 66, "Te": 68}, "debye_temperature_of_the_mean_frequency_K": 128, "widest_gap_cm-1": 0, "zero_point_energy_meV_per_atom": 12.5, "vibrational_free_energy_meV_per_atom": {"50 K": 10, "100 K": -2, "200 K": -41, "298 K": -92, "600 K": -294, "1000 K": -623}, "vibrational_entropy_J_per_K_mol_atoms": {"50 K": 14.1, "100 K": 28.6, "200 K": 45.2, "298 K": 55.0, "600 K": 72.3, "1000 K": 85.1}, "isochoric_heat_capacity_J_per_K_mol_atoms": {"50 K": 18.3, "100 K": 22.9, "200 K": 24.4, "298 K": 24.7, "600 K": 24.9, "1000 K": 24.9}, "isochoric_specific_heat_at_298_K_J_per_g_K": 0.248, "mean_on_site_force_constant_N_per_m": {"Rb": 24, "Te": 39}, "rms_displacement_along_one_axis_at_298_K_Å": {"Rb": 0.184, "Te": 0.167}, "rms_displacement_along_one_axis_at_0_K_Å": {"Rb": 0.059, "Te": 0.049}}, "structure": {"cell": {"a": 8.476}, "sites": [["Rb", "8c", 0.25, 0.25, 0.25], ["Te", "4a", 0, 0, 0]], "relaxed_in": "r²SCAN+rVV10", "starting_structure": "a calculated one from the Materials Project"}, "ground_state": {"method": "r²SCAN+rVV10", "program": "dft", "energy_above_hull_meV_per_atom": 8, "magnetic_order": "none"}, "notes_on_the_results": {"notes": ["The zone's boundary is listed only where a wave doubles the cell. The softest mode there has 50% of its kinetic energy on Te and 50% on Rb, and moves the atoms mostly across the wavevector. Te moves furthest.", "The spectrum has no gap wider than 6 cm⁻¹.", "The remaining notes are on the crystal's structure and ground state.", "The crystal lies 8 meV per atom above another structure of this formula, one from the Materials Project in space group Pnma."]}, "run_times": {"this_property": ["r²SCAN+rVV10 single point, 3 runs (3 atoms, 256 k-points): 8 to 20 s each on 4 vCPUs (AMD EPYC), summing to 46 s.", "r²SCAN+rVV10 single point, 12 runs: from 8 s (6 atoms, 128 k-points) to 22 s (12 atoms, 64 k-points) on 16 vCPUs (AMD EPYC), summing to 3.1 min.", "r²SCAN DFPT permittivity and Born charges with their ground state (3 atoms, 5×5×5 k-mesh, further k-points of its own for the field's response): 11 s on 4 vCPUs (AMD EPYC).", "phonopy, phonon spectrum and thermal properties from given force constants (3 atoms): 2 s on 4 vCPUs (AMD EPYC).", "phonopy, phonon density of states from given force constants (3 atoms): 2 s on 4 vCPUs (AMD EPYC).", "phonopy, phonon dispersion from given force constants (3 atoms): 2 s on 4 vCPUs (AMD EPYC).", "Together these used 54 vCPU-minutes."]}}